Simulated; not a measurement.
{"formula": "TaHSe", "space_group": "P-3m1", "property": "band gap", "method": {"name": "HSE06, without phonons or spin–orbit coupling, but for the values that name the coupling", "program": "dft", "known_error": "In our tests HSE06 closed several narrow gaps, of up to 0.3 eV, and an optical one of 0.75 eV. A zero can also be false where the real crystal has a lower symmetry."}, "notes": ["The calculation keeps the crystal's symmetry, so it could miss a gap that needs orbitals or charges to order, or atoms to pair."], "structure": {"cell": {"a": 3.288, "c": 9.38}, "sites": [["Ta", "2d", "1/3", "2/3", 0.138], ["H", "2c", 0, 0, 0.101], ["Se", "2d", "1/3", "2/3", 0.676]], "relaxed_in": "r²SCAN+rVV10", "starting_structure": "a calculated one from the Alexandria database"}, "values": {"band_gap_eV": 0.0, "band_gap_with_spin_orbit_eV": 0.0}, "ground_state": {"method": "r²SCAN+rVV10", "program": "dft", "energy_above_hull_meV_per_atom": 36, "band_gap_eV": 0.0, "band_gap_with_spin_orbit_eV": 0.0, "magnetic_order": "none"}, "notes_on_the_results": {"notes": ["The valence and conduction bands overlap, by at least 0.25 eV.", "When HSE06 is made self-consistent with spin–orbit coupling, any gap is still under 0.05 eV."]}, "run_times": {"this_property": ["HSE06 single point with band energies (6 atoms, 192 k-points, bands at 3 k-points): 23 s on 16 vCPUs (Intel Xeon).", "HSE06 single point (6 atoms, 192 k-points): 14 s on 16 vCPUs (Intel Xeon).", "HSE06+SOC single point with band energies (6 atoms, 192 k-points, bands at 2 k-points): 4.3 min on 16 vCPUs (Intel Xeon).", "Together these used 78 vCPU-minutes."]}}